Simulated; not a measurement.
{"formula": "BeTe", "space_group": "F-43m", "property": "point defect", "of": {"defect": "interstitial H"}, "method": {"name": "HSE06 supercell at one k-point, with the atoms held where r²SCAN left them after a search in PBEsol, and corrected for its size", "program": "VASP 6.6.1, with our DFT code for the band gap and the permittivities, and pydefect 0.10.1 for the correction", "known_error": "Hydrogen's levels were 0.09 eV from measured ones on average in eight semiconductors."}, "notes": ["Charges from +1 to −1 were calculated, in a supercell of 54 atoms whose images lie 12.0 Å apart. There, at one mean-value k-point, away from Γ, VASP relaxed eleven defect structures with PBEsol, and then, with r²SCAN, the best at each charge that the defect held. A relaxation stops, often at its first step in the second functional, once it is predicted to gain under 4 meV more in the first or 8 meV in the second, and that gain is counted. One that runs out of steps may have up to 50 meV left. The size correction (after Kumagai and Oba) uses a static permittivity of 8.2.", "Only the nearest neighbours are listed, so longer bonds may be left out.", "The remaining notes are on the crystal's structure and ground state.", "The gap in r²SCAN is typically 20 to 30% too narrow, by our tests.", "With spin–orbit coupling a gap in r²SCAN is usually too narrow, so it needn't be nearer the real one than the gap without."], "caution": "Some of these results are doubtful; see the notes after them.", "values": {"host_band_gap_eV": 2.7, "stable_charges": [1, -1], "transition_levels": [{"charges": "+1/-1", "above_valence_band_eV": 0.94, "below_conduction_band_eV": 1.75}]}, "structure": {"cell": {"a": 5.658}, "sites": [["Be", "4a", 0, 0, 0], ["Te", "4c", 0.25, 0.25, 0.25]], "relaxed_in": "r²SCAN", "starting_structure": "a calculated one from the Materials Project"}, "ground_state": {"method": "r²SCAN", "program": "our DFT code", "energy_above_hull_meV_per_atom": 0, "magnetic_order": "none"}, "notes_on_the_results": {"notes": ["VASP then ran HSE06 on four of the defect's structures and on the perfect cell, with the atoms held. Those are the states that were stable in r²SCAN or might become so, and the hybrid hasn't tested any other charge. The valence-band top is the perfect cell's highest level, moved by r²SCAN's step from its k-point to the true top, and the gap of 2.7 eV is HSE06's by our DFT code. These values leave out spin–orbit coupling, which narrows the ground state's gap by 0.29 eV.", "As the Fermi level rises through the gap, the defect's charge goes from +1 to −1. (+1/−1) lies 0.94 eV above the valence-band top and 1.75 eV below the conduction-band bottom. It takes more than one electron at once (negative U), and there the charge 0 lies 0.45 eV higher.", "Counting from the valence-band top, the study from r²SCAN's energies, in the same gap, has (+1/−1) at 0.93 eV.", "At a charge of +1, it has 1 Be at 1.63 Å and 1 Te at 1.77 Å. At a charge of −1, it has 2 Be at 1.44 Å, and 2 Be atoms have moved 0.9 Å towards it.", "HSE06 often makes so wide a gap too narrow, by a few tenths of an eV or, in the widest, by over 2 eV, so levels may lie further from one edge or both than is given, and one just inside the true gap may be missed."]}, "run_times": {"this_property": ["Our DFT code, r²SCAN single point (2 atoms, 6×6×6 k-mesh): 3 s on 4 vCPUs (Intel Xeon).", "Our DFT code, HSE06 single point (2 atoms, 6×6×6 k-mesh): 4 s on 16 vCPUs (Intel Xeon).", "Our DFT code, r²SCAN single point with band energies (2 atoms, 7×7×7 k-mesh, bands at 4 k-points): 6 s on 4 vCPUs (Intel Xeon).", "Our DFT code, r²SCAN DFPT Γ-point phonons, permittivity and Born charges with their ground state (2 atoms, 6×6×6 k-mesh, 6×6×6 k-mesh for the density and further k-points of its own for the field's response): 9 s on 4 vCPUs (Intel Xeon).", "pydefect, finite-size charge corrections, 20 runs: 2 to 3 s each on 4 vCPUs (AMD EPYC), summing to 43 s.", "Its runs, timed or not, include those on the perfect crystal, and the semilocal search for the defect's structures."]}}